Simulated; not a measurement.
{"fragment": "SiCl", "formula": "SiCl", "face": "C54-TiSi₂(131)", "about": "Part of a network of reactions for the thermal atomic layer deposition of TiSi2 on itself. The slab was cut from the crystal at rev-vdW-DF2's lattice (a = 4.805, b = 8.267, c = 8.541 Å), and is 7.5 Å thick, with its lowest 50% of atoms held and Si and Ti outermost. In rev-vdW-DF2 its surface energy is 10% above that of the lowest face that was tried, (111), at chemical potentials midway between those of the film's equilibria with its two neighbouring solids. In rev-vdW-DF2's tests of this slab with Cl, CO and an adatom, a finer k-mesh than the energies' moved an energy of adsorption by up to 0.01 eV (0.8%), a wider cell (where the site was the same) by 0.008 eV (0.5%), and more held layers by 0.01 eV (0.7%), where the percentages are of those energies' mean size. By rev-vdW-DF2's static energies this ending would take up more Si even at the film's Si-poor limit, so a lone fragment here binds to a face that would probably be partly covered. The film is taken to be this form of the crystal, though it may grow in another, or be amorphous.", "method": "Plane-wave PAW DFT. rev-vdW-DF2 made the structures and vibrations, from starts that learned potentials proposed, and r²SCAN+rVV10, optB88-vdW and RPBE are single points on those structures. optB88-vdW is close kin to rev-vdW-DF2, so their agreement shows little, and RPBE has no dispersion, so it binds large fragments too weakly. A star marks what is adsorbed. Each fragment is alone in its cell on a clean face, where a film that grows is crowded and rough. Energies are electronic, with no zero-point energy unless they say so. The slab is Ti24Si48, with its lowest 36 atoms held, in a cell of 1.11 nm² by 25 Å, with a dipole correction. Its k-mesh is 2×2 shifted for structures and 3×3 shifted for energies, which are extrapolated from a Gaussian smearing of 0.2 eV. Each energy had a search for lower electronic states. rev-vdW-DF2's also tested for a magnet, and the other methods have spin only where it found one. Free molecules and solids were relaxed in rev-vdW-DF2 too, in cells and meshes of their own, and each method has one cutoff for them and the slab. Atoms count as bonded within 1.22 times the sum of their covalent radii plus 0.1 Å, and hollows of different stacking aren't told apart. Wavenumbers are with the slab held still, so by the reduced mass the stretch of a bond to one of its atoms is too low, by up to about half where that atom is much the lighter.", "search": "The learned potential PET-MAD relaxed 40 starts, which were made by docking it at random sites. It then tried 16 changes to the lowest. Another learned potential relaxed 48 more starts. DFT relaxed 2 of the proposed structures.", "known_errors": ["Against 9 binding energies of H, O and small molecules on Ru, Rh and Ir, derived from measurements, the mean absolute error was 0.33 eV (29% of the mean size) in rev-vdW-DF2, 0.49 (43%) in r²SCAN+rVV10, 0.33 (29%) in optB88-vdW and 0.29 (25%) in RPBE. In rev-vdW-DF2, all of them were too strong. RPBE's error is mostly that of NH₃ and two alkanes, which it binds too weakly or not at all. In rev-vdW-DF2, 7 differences between them of over 0.2 eV (0.61 on average) were 25% off, and 100% had the right sign. So rev-vdW-DF2 missed our pass mark (0.2 eV and 25%, with differences under 50% off and 85% right in sign). Trends between faces are barely tested. No measured case had a halogen, a precursor or a large ligand, or was on Mo or a compound.", "A random 75 early fragments were searched again, about three times as hard and from another seed. In rev-vdW-DF2 that found a state over 0.1 eV lower (3% of a mean formation energy) in 6 of them, by at most 0.8 eV. The larger ones among them had had about 50 to 65 starts on PET-MAD, where later ones have 112."], "first_starts_that_became_something_else_on_PET-MAD": {"Cl* + Si*": 22}, "formation_energy_eV": {"reaction": "SiH4(g) + HCl(g) → SiCl* + 2.5 H2(g)", "rev-vdW-DF2": -1.82, "r²SCAN+rVV10": -1.91, "optB88-vdW": -1.75, "RPBE": -1.36, "range": "0.55 eV, 32% of their mean size (0.16 eV without RPBE)", "signs": "agree"}, "in_rev-vdW-DF2": {"bonded": "Si to 3 Si and 2 Ti", "bonds_to_the_slab_Å": {"Si1–Si(s)": [2.36, 2.37, 2.47], "Si1–Ti(s)": [2.77, 2.89]}, "own_bonds_Å": {"Si1–Cl2": 2.09}, "bader_charge_e": -0.42, "bader_charges_e": {"Si1": 0.31, "Cl2": -0.73}, "work_function_eV": {"clean": 4.38, "with_it": 4.71}, "d_band_centre_of_the_bonded_atoms_when_clean_eV": 0.95, "largest_move_of_a_slab_atom_Å": 0.21, "wavenumbers_cm-1": "34 59 175 214 284 519", "structure_Å": "Si1 0.00 0.00 1.04; Cl2 0.18 -0.06 3.13; Si(s) 1.15 -1.19 -0.64; Si(s) -1.88 0.12 -0.57; Si(s) -0.06 2.11 -0.03; Ti(s) -1.11 -2.26 -0.09; Ti(s) 2.50 0.90 -0.09"}, "doubts": ["Some of these results are doubtful; see the notes after them."], "notes_on_the_results": {"doubts": ["In DFT 1 of its 2 starts didn't stay whole, and the lowest of those became Cl* + Si*, so this minimum may be a high and short-lived one, whose energy is no guide to how strongly the face binds it."]}, "run_times": ["a search for a fragment's poses with the learned potential PET-MAD (74 atoms): 140 s on 16 vCPUs (AMD EPYC).", "relaxations with a learned potential, and not DFT (74 atoms): 4 s on one shared H100.", "rev-vdW-DF2 relaxation of a slab, 3 runs (72 to 74 atoms): 31 to 120 s each on 16 vCPUs (AMD EPYC, Intel Xeon).", "rev-vdW-DF2 single point on a slab, with a search for lower electronic states, 3 runs (72 to 74 atoms): 14 to 344 s each on 16 vCPUs (AMD EPYC).", "r²SCAN+rVV10 single point on a slab, with a search for lower electronic states, 2 runs (72 to 74 atoms): 94 to 104 s each on 16 vCPUs (AMD EPYC).", "optB88-vdW single point on a slab, with a search for lower electronic states, 2 runs (72 to 74 atoms): 30 to 31 s each on 16 vCPUs (AMD EPYC).", "RPBE single point on a slab, with a search for lower electronic states, 2 runs (72 to 74 atoms): 40 to 73 s each on 16 vCPUs (Intel Xeon).", "rev-vdW-DF2 force constants of an adsorbate by finite differences in the DFT code (74 atoms): 103 s on 16 vCPUs (AMD EPYC)."]}